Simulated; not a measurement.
{"formula": "TiSn(PO4)2", "space_group": "P2_1/m", "property": "Mössbauer parameters", "of": {"nucleus": "119Sn"}, "method": {"name": "r²SCAN", "program": "dft", "known_error": "In our tests its isomer shifts missed 27 measured ones by 0.12 mm/s on average, and its splittings were typically a quarter off, and too large for tin(II)."}, "notes": ["The parameters are for atoms at rest. Velocities are for the γ ray of 23.87 keV. The splitting has the sign of eQVzz, for the excited level's tabulated quadrupole moment Q of −132 mb (Stone, IAEA, INDC(NDS)-0833, 2021).", "The isomer shift is against CaSnO₃ or SnO₂, from the density at the nucleus by a straight line that is fitted to the measured shifts of 27 sites. How well it ranks similar crystals hasn't been tested.", "Spin–orbit coupling is left out, which can move the gradients at and beside Sn. In our tests it moved some heavy elements' by next to nothing, and Bi's in Bi₂Se₃ by over half.", "The remaining notes are on the crystal's structure and ground state.", "The gap in r²SCAN is typically 20 to 30% too narrow, by our tests."], "structure": {"cell": {"a": 4.99, "b": 6.25, "c": 10.517, "beta": 100.52}, "sites": [["Ti", "2e", 0.1625, 0.25, 0.2021], ["Sn", "2e", 0.2719, 0.25, 0.6803], ["P", "2e", 0.8072, 0.25, 0.3752], ["P", "2e", 0.8806, 0.25, 0.8991], ["O", "2e", 0.1642, 0.25, 0.8662], ["O", "2e", 0.4986, 0.25, 0.3234], ["O", "2e", 0.867, 0.25, 0.5186], ["O", "2e", 0.9079, 0.25, 0.0488], ["O", "4f", 0.0543, 0.5675, 0.692], ["O", "4f", 0.28, 0.546, 0.1536]], "relaxed_in": "r²SCAN", "starting_structure": "a calculated one from the Alexandria database"}, "values": {"sites": {"Sn": {"isomer_shift_mm_per_s": 3.57, "quadrupole_splitting_mm_per_s": 1.87, "Vzz_1e21_V_per_m2": -22.4, "asymmetry": 0.19, "Vzz_axis": "at 23° to its shortest bond (to O)"}}}, "ground_state": {"method": "r²SCAN", "program": "dft", "energy_above_hull_meV_per_atom": 73, "magnetic_order": "none"}, "notes_on_the_results": {"notes": ["By Löwdin's projections, Sn's valence shell holds 1.76 s and 1.22 p electrons, of which the p orbital along the axis of Vzz holds 0.54 electrons, and the two across it 0.34 each on average. These counts move charge from anions to cations, so they compare only between sites with like neighbours, and to about 0.03 electron. In our tests such counts followed large changes of a gradient, but not always those of about 10%. In a few test crystals an s electron was worth about +3.6 mm/s of shift, and a p electron −0.4."]}, "run_times": {"this_property": ["r²SCAN single point with electric field gradients (24 atoms, 120 k-points): 11 s on 16 vCPUs (AMD EPYC).", "r²SCAN single point (24 atoms, 120 k-points): 13 s on 16 vCPUs (AMD EPYC).", "Together these used 6.4 vCPU-minutes."]}}